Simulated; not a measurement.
{"formula": "TaSb3S8", "space_group": "R-3m", "property": "relaxed structure and formation energy", "method": {"name": "r²SCAN+rVV10", "program": "dft", "known_error": "On layered crystals in our tests, it missed measured formation enthalpies by 0.08 eV per atom and volumes by 1.9% on average. Its competing phases and elements may have used any of our builds. Put on one zero, their energies agreed within 0.13 meV per atom in nine of ten, but about one magnetic run in fifty ended in another state."}, "notes": ["The values with spin–orbit coupling rest on a further run, with no atom moved. All the others leave it out.", "The hull is built from a list of measured and predicted phases of these elements, in the same method. Most of those were relaxed by a learned potential and then loosely by DFT, which in a few left the potential's cell as it was.", "In our tests the cohesive energies of 22 transition metals missed by 0.4 eV per atom on average, and a compound carries its elements' errors in proportion.", "The states at the Fermi level are averaged over about 0.1 eV.", "A label such as S1 counts that element's sites, in the structure's order.", "The formation energy is relative to bcc Ta, rhombohedral Sb and orthorhombic S₈.", "Our list of phases has no other structure of this formula, so none was compared."], "structure": {"cell": {"a": 7.429, "c": 17.785}, "sites": [["Ta", "3a", 0, 0, 0], ["Sb", "9e", 0.5, 0, 0], ["S", "6c", 0, 0, 0.2465], ["S", "18h", 0.1561, 0.8439, 0.0798]], "relaxed_in": "r²SCAN+rVV10", "before_relaxation": {"source": "a calculated one from the Alexandria database", "space_group": "R-3m", "cell": {"a": 7.503, "c": 20.523}, "sites": [["Ta", "3a", 0, 0, 0], ["Sb", "9e", 0.5, 0, 0], ["S", "6c", 0, 0, 0.2578], ["S", "18h", 0.1555, 0.8445, 0.0694]]}}, "values": {"formation_energy_eV_per_atom": -0.47, "energy_above_hull_meV_per_atom": 50, "cohesive_energy_eV_per_atom": 3.92, "band_gap_eV": 0.0, "states_at_fermi_level_per_eV_per_atom": 0.37, "unenhanced_sommerfeld_coefficient_mJ_per_K2_per_mol_of_atoms": 0.87, "density_g_per_cm3": 4.7, "volume_Å3_per_atom": 23.62, "magnetic_order": "none", "formation_energy_with_spin_orbit_eV_per_atom": -0.462, "band_gap_with_spin_orbit_eV": 0.0, "states_at_fermi_level_with_spin_orbit_per_eV_per_atom": 0.37, "dimensions_of_bonding": 2, "is_polar": false, "nearest_neighbours_Å": {"Ta–S": 2.46, "Sb–S": 2.63}, "neighbours": {"Ta": "6 S at 2.46 Å [TaS₆ octahedron]", "Sb": "6 S (4 at 2.63 and 2 at 2.64 Å) [SbS₆ octahedron, angles 83 to 97°]", "S1": "3 Sb at 2.64 Å", "S2": "1 Ta at 2.46 Å and 2 Sb at 2.63 Å"}, "shortest_distances_of_other_pairs_Å": {"Ta–Sb": 3.71, "Sb–Sb": 3.71}, "lowest_mixture_of_other_formulas": [{"formula": "Sb2S3", "space_group": "Pnma", "share_of_atoms": 0.625, "formation_energy_eV_per_atom": -0.319, "structure_is_from": "the Materials Project"}, {"formula": "TaS3", "space_group": "P2_1/m", "share_of_atoms": 0.333, "formation_energy_eV_per_atom": -0.964, "structure_is_from": "the Materials Project"}, {"formula": "S", "share_of_atoms": 0.042}], "energy_above_that_mixture_meV_per_atom": 50}, "notes_on_the_results": {"notes": ["DFT reaches this structure both by itself and after a learned potential has taken the relaxation's first steps. No distortion of lower symmetry was looked for, except any that an order of spins or orbitals brings, so the crystal may be unstable against one.", "Through its 6 S, Ta shares edges with 6 Sb. Through its 6 S, Sb shares edges with 2 Ta and 4 Sb.", "The strongest bonds, judged by their lengths, form layers, and the shortest contact between those is S–S at 3.58 Å.", "No lower state came from starting with parallel spins."]}, "run_times": {"relaxation_and_ground_state": ["The learned potential PET-MAD, first guess at the structure, which DFT may not use (12 atoms): 11 s on 4 vCPUs (AMD EPYC).", "r²SCAN+rVV10 single point, 3 runs (12 atoms): from 8 s (5×5×5 k-mesh, light settings) to 16 s (3×3×3 k-mesh, spin-polarised) on 4 vCPUs (AMD EPYC), summing to 35 s.", "r²SCAN+rVV10 single point, 2 runs (12 atoms, 5×5×5 k-mesh, spin-polarised, light settings): 7 s each on 16 vCPUs (AMD EPYC).", "r²SCAN+rVV10 relaxation, 4 runs (12 atoms): from 8 s (5×5×5 k-mesh, 7 steps) to 12 s (7×7×7 k-mesh, 4 steps) on 16 vCPUs (AMD EPYC), summing to 37 s.", "r²SCAN+rVV10 single point with band energies (12 atoms, 196 k-points, bands at 101 k-points): 11 s on 16 vCPUs (AMD EPYC).", "r²SCAN+rVV10 single point with density of states (12 atoms, 4×4×4 k-mesh, 8×8×8 k-mesh for the density of states): 7 s on 16 vCPUs (AMD EPYC).", "r²SCAN+rVV10+SOC single point with density of states (12 atoms, 4×4×4 k-mesh, 8×8×8 k-mesh for the density of states): 17 s on 16 vCPUs (AMD EPYC).", "Together these used 26 vCPU-minutes."]}}